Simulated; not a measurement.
{"formula": "Sc3Ag2In", "space_group": "P4/mmm", "property": "orbital make-up of the electronic states", "method": {"name": "r²SCAN, with Löwdin's projections of the states", "program": "our DFT code", "known_error": "In our tests on 61 crystals, our DFT code and VASP agreed within 0.05 eV on a centre and 1 point on a share nine times in ten, but another choice of orbitals often changes a share by 10 to 60% of itself, and typically moves a centre by 0.1 eV, or by 0.3 for an early metal's d and 0.7 for a metal's p."}, "notes": ["Our DFT code projects the states on free atoms' orbitals, made orthogonal by Löwdin's method, and our own script averages over energy, so counts and shares are approximate.", "A shell's centre is the mean energy of the middle 80% of its filled states, over all its element's atoms, and its marks are the means around their 10% and 90% points. Its count includes its share of the bonds, so a formally empty shell has one too.", "Energies are from the Fermi level, and states are counted down to −12 eV, or −17 for Sc 3d, In 5s and In 5p. A shell may have gaps between its marks, so its centre is a mean and needn't be a level. Weight in a distant band can pull a mark far out, and the centre too.", "Densities of states are of both spins, and are converged to about 5%, except beside narrow peaks and in dips. Those at the Fermi level are averaged over about 0.1 eV, so beside a steep edge they take in its tail.", "The rest of the states lies in shells that aren't named, such as most elements' outer s, or in no orbital, as between the atoms. Most metals' empty p shells aren't projected on, so their neighbours' counts and shares take in part of that weight.", "The d shell of Sc is wide enough to take in part of the neighbours' states, so its weight in the filled states and at the Fermi level can be too high.", "These states are calculated without spin–orbit coupling, which would split In 5p."], "structure": {"cell": {"a": 3.442, "c": 10.514}, "sites": [["Sc", "1a", 0, 0, 0], ["Sc", "2g", 0, 0, 0.3203], ["Ag", "2h", 0.5, 0.5, 0.1633], ["In", "1d", 0.5, 0.5, 0.5]], "relaxed_in": "r²SCAN", "starting_structure": "a calculated one from the Alexandria database"}, "values": {"filled_shells": {"Sc 3d": {"electrons_per_atom": 1.8, "centre_eV": -1.75, "lower_mark_eV": -5.3, "upper_mark_eV": -0.2}, "Ag 4d": {"electrons_per_atom": 9.7, "centre_eV": -5.36, "lower_mark_eV": -5.8, "upper_mark_eV": -4.7}, "In 5s": {"electrons_per_atom": 1.2, "centre_eV": -5.98, "lower_mark_eV": -8.0, "upper_mark_eV": -2.8}, "In 5p": {"electrons_per_atom": 2.6, "centre_eV": -2.51, "lower_mark_eV": -5.9, "upper_mark_eV": -0.7}}, "states_at_the_fermi_level_per_eV_per_atom": 0.71, "mean_states_per_eV_per_atom_in_ranges_from_the_fermi_level": {"−1.5 to 0 eV": 0.59, "−0.3 to 0 eV": 0.62, "0 to 0.3 eV": 0.8, "0 to 1.5 eV": 1.18}, "shares_at_the_fermi_level_percent": {"Sc 3d": 74, "In 5p": 5, "Ag 4d": 3, "In 5s": 1, "the rest": 17}, "states_at_the_fermi_level_per_eV_per_atom_of_its_element": {"Sc 3d": 1.05, "Ag 4d": 0.072, "In 5s": 0.022, "In 5p": 0.23}}, "ground_state": {"method": "r²SCAN", "program": "our DFT code", "energy_above_hull_meV_per_atom": 19, "magnetic_order": "none"}, "notes_on_the_results": {"notes": ["Within 1.5 eV of the Fermi level the density of states, per eV and atom and averaged over about 0.1 eV, is highest (1.74) at +0.40 eV. It stays above half of that from +0.23 to +0.58 eV. Within 1.5 eV of the Fermi level it is lowest (0.43) at −1.45 eV."]}, "run_times": {"this_property": ["Our DFT code, r²SCAN single point with density of states (6 atoms, 400 k-points, 2,527-point k-mesh for the density of states): 37 s on 4 vCPUs (AMD EPYC)."]}}